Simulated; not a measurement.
{"title": "The binding of Cl–P pairs in Cu", "host": {"structure": "face-centred cubic", "space_group": "Fm-3m (225)", "sites_in_the_supercell": 108, "its_shortest_side_Å": 10.7}, "method": "Plane-wave PAW DFT in VASP 6.6.1, at 0 K and with no zero-point energy, in one periodic supercell of the ideal crystal. The learned potential PET-MAD proposed starts, and r²SCAN relaxed them. PBEsol and RPBE are single points on those structures, scaled to each one's own volume, and might themselves prefer others. All three share r²SCAN's corrections for a denser k-mesh and for elastic images. Relaxations were at a fixed lattice, at 420 eV on a 2×2×2 shifted mesh. The pairs' began shaken, and any symmetry that they nearly ended with was then made exact. The guests' values are from final single points at 500 eV, on a 4×4×4 shifted mesh, with Gaussian smearing of 0.2 eV extrapolated to none. The denser mesh is 6×6×6 shifted, with r²SCAN's density held, so VASP warns of its stress and forces, which aren't used. The potential relaxed 16 placings of the pair, and r²SCAN 3 of those: the nearest few, and the potential's lowest. So a lower form, or a bound one further apart, can have been missed. Sites are compared without the correction for images, with a replaced atom going to the bulk. No run with a guest had spin.", "definitions": "A binding energy is the total energy of the two lone guests' cells, less that of the pair's cell and the perfect one, so it's positive where they attract. It's corrected for each cell's elastic energy with its periodic images, by point dipoles in an anisotropic continuum, from r²SCAN's stresses and stiffness in all three methods. Each guest is on the site that r²SCAN found lowest for it alone, of those listed as tried, and may shift in a pair. Only the lowest place of each sort is given, and another, such as a second kind of void, can lie within 0.03 eV. The host lacks only the atoms that the guests replace. No further vacancy, antisite or third guest takes part, and nothing precipitates, though any of those may lie far lower. Spins are collinear, with no spin–orbit coupling. A relaxation volume is that by which the free crystal would swell, and a moment is that in the atom's own sphere. A guest's neighbours are the host's atoms up to 0.35 Å beyond its nearest. A lone guest's offset of under 0.1 Å from its site may only be left from a shaken start.", "lab_check": "Pairs of two substitutional guests narrowly missed one of our marks against measurements. For five first-neighbour pairs of In in Cu and Ag, measured by perturbed angular correlation (tabulated by Baumvol et al., Phys. Rev. B 22, 5115), r²SCAN's mean error is 0.032 eV, or 29% of their mean binding, where the mark was 30%. But its mean error in their differences is 78% of the mean difference, where the mark was 70%. The sign is right in those five, and in five of six others of In in Ag (measured by Sternik and Królas). The sixth, In–Mn, attracts in the lab, while r²SCAN finds next to no binding. No other host, and no non-metal guest, was checked.", "known_errors": "The cell's size is probably the largest error. Going from 108 to 256 atoms moved r²SCAN's binding energy of the closest pair by 0.004 eV (2%) for Al–Al in Cu and 0.005 (10%) for Cu–Cu in Al, but by 0.08 (48%) for Ti–O in Al, whose greatest fell by 0.06 (60%). So one of under about 0.1 eV may be the cell's, even where the methods agree. Relaxing at the coarser settings can leave 0.02 eV, which is 20% of a weak binding of 0.1 eV. In five cases, denser meshes moved r²SCAN's by up to 0.024 eV (at most 14% of a case's largest), and the other two methods', with the shared correction, by up to 0.04 (at most 42%). In two, a higher cutoff with harder datasets moved them by up to 0.008 eV (5%). Those tests moved a lone guest's relaxation volume by up to 1.3 Å³ (20%). A harder search with the same potential, from another seed, found no lower pair in 6 of 6 cases. All these tests were in Al or Cu, but for one of the self-consistent mesh in Mo. Halving the smearing moves a binding energy by 0.005 eV on average (5% of a weak one), and by up to 0.025. No second code has repeated these values.", "host's_volume_per_atom_Å³": {"r²SCAN": 11.39, "PBEsol": 11.31, "RPBE": 12.41}, "lone_guests_in_r²SCAN": {"Cl": {"site": "in place of Cu", "other_sites_tried_eV_above_it": {"between the sites": 2.42}, "neighbours_Å": "2 Cu at 2.59, 3 Cu at 2.60, 2 Cu at 2.62, 2 Cu at 2.63, 1 Cu at 2.64, 2 Cu at 2.65", "off_its_site_Å": 0.04, "Bader_charge": -0.61, "relaxation_volume_Å³": 8.8, "principal_elastic_dipoles_eV": [8.9, 9.0, 9.0]}, "P": {"site": "in place of Cu", "other_sites_tried_eV_above_it": {"between the sites": 2.35}, "neighbours_Å": "12 Cu at 2.53", "off_its_site_Å": 0.0, "Bader_charge": -0.57, "relaxation_volume_Å³": 1.1, "principal_elastic_dipoles_eV": [1.2, 1.2, 1.2]}}, "pairs": [{"distance_Å": 3.09, "binding_energy_eV": {"r²SCAN": 0.219, "PBEsol": 0.162, "RPBE": 0.185}, "of_which_the_corrections_eV": {"for_images": 0.009, "to_the_densest_mesh": -0.006}, "r²SCAN": {"their_sites'_distance_Å": 2.53, "shared_neighbours": 0, "change_in_relaxation_volume_Å³": 0.8, "host's_largest_move_Å": 0.15, "Cl": {"neighbours_Å": "1 Cu at 2.34, 4 Cu at 2.49, 2 Cu at 2.65", "off_its_site_Å": 0.34, "Bader_charge": -0.61}, "P": {"neighbours_Å": "1 Cu at 2.34, 4 Cu at 2.45, 2 Cu at 2.52, 4 Cu at 2.66", "off_its_site_Å": 0.22, "Bader_charge": -0.57}}}, {"distance_Å": 3.65, "binding_energy_eV": {"r²SCAN": 0.136, "PBEsol": 0.105, "RPBE": 0.111}, "of_which_the_corrections_eV": {"for_images": 0.005, "to_the_densest_mesh": -0.016}, "r²SCAN": {"their_sites'_distance_Å": 3.57, "shared_neighbours": 4, "change_in_relaxation_volume_Å³": 0.1, "host's_largest_move_Å": 0.1, "Cl": {"neighbours_Å": "4 Cu at 2.55, 4 Cu at 2.63, 4 Cu at 2.70", "off_its_site_Å": 0.11, "Bader_charge": -0.61}, "P": {"neighbours_Å": "4 Cu at 2.51, 8 Cu at 2.55", "off_its_site_Å": 0.03, "Bader_charge": -0.6}}}, {"distance_Å": 4.59, "binding_energy_eV": {"r²SCAN": -0.072, "PBEsol": -0.059, "RPBE": -0.051}, "of_which_the_corrections_eV": {"for_images": 0.005, "to_the_densest_mesh": -0.025}, "r²SCAN": {"their_sites'_distance_Å": 4.37, "shared_neighbours": 2, "change_in_relaxation_volume_Å³": 0.2, "host's_largest_move_Å": 0.11, "Cl": {"neighbours_Å": "2 Cu at 2.47, 1 Cu at 2.49, 2 Cu at 2.60, 2 Cu at 2.62, 2 Cu at 2.65, 1 Cu at 2.75, 2 Cu at 2.79", "off_its_site_Å": 0.2, "Bader_charge": -0.61}, "P": {"neighbours_Å": "2 Cu at 2.49, 4 Cu at 2.51, 1 Cu at 2.52, 3 Cu at 2.54, 2 Cu at 2.56", "off_its_site_Å": 0.02, "Bader_charge": -0.56}}}], "greatest_binding_energy_of_these_eV": {"r²SCAN": 0.219, "PBEsol": 0.162, "RPBE": 0.185}, "the_methods'_agreement": {"the_closest_form": "attracts in r²SCAN, PBEsol and RPBE", "each_method's_lowest_form": "attracts in r²SCAN, PBEsol and RPBE", "methods_that_prefer_another_form_than_r²SCAN's_by_over_0.02_eV": "none"}, "pairing_constant": {"about": "The number of pairs over the product of the lone guests' numbers, all three counted per host atom, in a dilute solution at equilibrium. It's summed over the listed forms that bind, each by its number of orientations, and has no vibrational or magnetic entropy, so it's good only to an order of magnitude at best. It's less sure where a lone guest rattles on its site, as F does in Cu, whose 24 orientations could as well count as one. The guests may not move fast enough to reach it.", "log10_at_100_°C": {"r²SCAN": 4.1, "PBEsol": 3.3, "RPBE": 3.6}, "log10_at_400_°C": {"r²SCAN": 2.8, "PBEsol": 2.4, "RPBE": 2.5}}, "atoms_near_r²SCAN's_lowest_pair_Å": "Cl 0.00 0.00 0.00; P 2.18 -2.18 0.00; Cu -1.65 1.65 0.00; Cu 3.84 -3.84 0.00; Cu 2.04 -3.83 1.81; Cu 2.04 -3.83 -1.81; Cu 3.83 -2.04 1.81; Cu 3.83 -2.04 -1.81; Cu -1.62 -0.25 1.87; Cu 0.25 1.62 1.87; Cu -1.62 -0.25 -1.87; Cu 0.25 1.62 -1.87; Cu 3.80 -0.25 0.00; Cu 0.25 -3.80 0.00; Cu 2.09 1.62 0.00; Cu -1.62 -2.09 0.00; Cu 2.07 -0.25 1.83; Cu 2.07 -0.25 -1.83; Cu 0.25 -2.07 1.83; Cu 0.25 -2.07 -1.83; Cu -3.37 -0.23 0.00; Cu 0.23 3.37 0.00", "doubts": ["Each guest replaces an atom of its own. The two weren't tried in place of a single atom, which may be lower."], "run_times": ["a reference's energy against its size, by r²SCAN in VASP (1 atoms): 138 s on 32 vCPUs (AMD EPYC).", "a reference's energy against its size, by PBEsol in VASP (1 atoms): 50 s on 32 vCPUs (AMD EPYC).", "a reference's energy against its size, by RPBE in VASP (1 atoms): 55 s on 32 vCPUs (AMD EPYC).", "a relaxation by r²SCAN at the quick settings, in VASP, 16 runs (108 to 109 atoms): 539 to 5,994 s each on 32 vCPUs (AMD EPYC, Intel Xeon).", "the strained host, for its stiffness, by r²SCAN in VASP, 6 runs (1 atoms): 391 to 592 s each on 32 vCPUs (AMD EPYC).", "tests of the perfect cell for a distortion and a moment, by r²SCAN in VASP (108 atoms): 4,659 s on 32 vCPUs (AMD EPYC).", "a single point by r²SCAN at the final settings, and on a denser mesh with its density held, in VASP, 10 runs (108 to 109 atoms): 1,331 to 10,173 s each on 32 vCPUs (AMD EPYC, Intel Xeon).", "a search with the learned potential PET-MAD, 7 runs: 32 to 217 s each on 8 vCPUs (AMD EPYC, Intel Xeon).", "a single point by PBEsol at the final settings, in VASP, 6 runs (108 atoms): 366 to 1,824 s each on 32 vCPUs (AMD EPYC, Intel Xeon).", "a single point by RPBE at the final settings, in VASP, 6 runs (108 atoms): 449 to 2,571 s each on 32 vCPUs (AMD EPYC, Intel Xeon)."]}